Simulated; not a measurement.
{"formula": "Na2Mg(CO3)2", "space_group": "R-3", "property": "phonon spectrum", "method": {"name": "harmonic phonons by finite displacements in r²SCAN", "program": "The DFT code for the forces and phonopy 4.13 for the interpolation, with our own scripts for the force constants and sums", "known_error": "In our tests of r²SCAN on insulators without moments, the highest optical frequency at Γ, without any longitudinal shift, was typically 1.3% from the measured one (91 crystals) and the entropy at 298 K 1.2% (62), with nine in ten within about 6 and 4%, but one soft polar mode was 30% too low."}, "notes": ["The force constants are from frozen waves at 8 distinct wavevectors, on a superlattice that is at least 15 Å across.", "The LO–TO splitting is from Born charges and ε∞ found by perturbation theory with r²SCAN.", "The optical frequencies at Γ are without the shift of the longitudinal modes.", "The sums over the modes are given whether or not the crystal survives to each temperature, and leave out anharmonicity and thermal expansion.", "An instability between the calculated wavevectors could be missed, as could a weak one to a uniform strain.", "The Debye temperature is that of a Debye spectrum with the same mean frequency, and can lie far from the usual one, which rests on the sound waves.", "The dispersion's lines are in the reciprocal axes of the conventional cell, and run from Γ up to the wave that doubles the primitive cell. A point with * is interpolated, which is least sure for the lowest branches, and can make a real mode imaginary. At ζ = 0 the longitudinal modes have their shift for that direction.", "Wavevectors q are in the reciprocal axes of the conventional cell.", "The remaining notes are on the crystal's structure and ground state.", "The gap in r²SCAN is typically 20 to 30% too narrow, by our tests."], "structure": {"cell": {"a": 4.929, "c": 16.25}, "sites": [["Na", "6c", 0, 0, 0.1979], ["Mg", "3a", 0, 0, 0], ["C", "6c", 0, 0, 0.4097], ["O", "18f", 0.0432, 0.451, 0.2556]], "relaxed_in": "r²SCAN", "starting_structure": "a measured one from the Crystallography Open Database"}, "values": {"has_imaginary_modes": false, "highest_frequency_cm-1": 1592, "optical_frequencies_at_gamma_cm-1": [108, 108, 130, 137, 194, 194, 201, 215, 215, 250, 250, 262, 276, 276, 320, 350, 350, 389, 710, 710, 714, 714, 860, 891, 1110, 1112, 1420, 1420, 1451, 1451], "highest_longitudinal_frequency_at_gamma_cm-1": 1592, "frequencies_at_zone_boundary_cm-1": {"q = (0, 1/2, 1)": [71, 98, 126, 140, 153, 162, 182, 190, 205, 211, 228, 233, 241, 266, 282, 290, 293, 326, 348, 354, 386, 699, 707, 712, 717, 867, 890, 1104, 1104, 1413, 1477, 1501, 1523], "q = (0, 0, 3/2)": [75, 75, 100, 100, 134, 165, 180, 187, 195, 195, 197, 197, 233, 250, 250, 291, 291, 325, 345, 345, 450, 711, 711, 712, 712, 877, 896, 1110, 1112, 1431, 1431, 1439, 1439], "q = (1/2, 0, 1/2)": [77, 88, 114, 137, 139, 152, 158, 195, 203, 213, 216, 238, 254, 268, 284, 291, 300, 336, 343, 357, 403, 701, 704, 714, 717, 863, 890, 1102, 1108, 1437, 1446, 1454, 1580]}, "dispersion_cm-1": {"(ζ, 0, 0)": {"ζ = 0": [0, 0, 0, 108, 108, 130, 137, 194, 201, 211, 215, 215, 250, 262, 262, 276, 276, 320, 350, 389, 447, 710, 710, 714, 714, 860, 891, 1110, 1112, 1420, 1420, 1451, 1592], "ζ = 3/4": [86, 113, 116, 126, 142, 154, 167, 170, 187, 201, 204, 236, 241, 245, 271, 284, 302, 317, 344, 376, 422, 706, 708, 711, 715, 869, 891, 1106, 1109, 1431, 1442, 1448, 1529], "ζ = 3/2": [71, 98, 126, 140, 153, 162, 182, 190, 205, 211, 228, 233, 241, 266, 282, 290, 293, 326, 348, 354, 386, 699, 707, 712, 717, 867, 890, 1104, 1104, 1413, 1477, 1501, 1523]}, "(ζ, ζ, 0)": {"ζ = 0": [0, 0, 0, 108, 108, 130, 137, 194, 201, 211, 215, 215, 250, 262, 262, 276, 276, 320, 350, 389, 447, 710, 710, 714, 714, 860, 891, 1110, 1112, 1420, 1420, 1451, 1592], "ζ = 1/3*": [99, 119, 136, 142, 146, 162, 170, 179, 205, 213, 219, 243, 259, 264, 277, 290, 310, 330, 346, 356, 373, 702, 702, 713, 715, 865, 890, 1102, 1105, 1439, 1451, 1482, 1558], "ζ = 1/2": [71, 98, 126, 140, 153, 162, 182, 190, 205, 211, 228, 233, 241, 266, 282, 290, 293, 326, 348, 354, 386, 699, 707, 712, 717, 867, 890, 1104, 1104, 1413, 1477, 1501, 1523]}, "(0, 0, ζ)": {"ζ = 0": [0, 0, 0, 108, 108, 130, 194, 194, 199, 201, 215, 215, 250, 250, 276, 276, 283, 320, 350, 350, 442, 710, 710, 714, 714, 883, 891, 1110, 1112, 1420, 1420, 1451, 1451], "ζ = 3/4*": [46, 46, 94, 109, 109, 131, 190, 190, 193, 201, 209, 209, 250, 250, 260, 285, 285, 323, 348, 348, 446, 711, 711, 713, 713, 879, 894, 1111, 1111, 1424, 1424, 1445, 1445], "ζ = 3/2": [75, 75, 100, 100, 134, 165, 180, 187, 195, 195, 197, 197, 233, 250, 250, 291, 291, 325, 345, 345, 450, 711, 711, 712, 712, 877, 896, 1110, 1112, 1431, 1431, 1439, 1439]}}, "density_of_states": {"bin_width_cm-1": 100, "percent_of_modes": [4, 22, 23, 12, 1, 0, 0, 12, 6, 0, 0, 6, 0, 0, 9, 3]}, "mean_frequency_cm-1": 528, "mean_frequency_by_element_cm-1": {"Na": 189, "Mg": 319, "C": 1022, "O": 512}, "debye_temperature_of_the_mean_frequency_K": 1013, "widest_gap_cm-1": 301, "branch_groups": [{"branches": 18, "range_cm-1": [0, 336], "kinetic_energy_percent": {"O": 55, "Na": 33}}, {"branches": 3, "range_cm-1": [343, 450], "kinetic_energy_percent": {"Mg": 62, "O": 32}}, {"branches": 4, "range_cm-1": [699, 717], "kinetic_energy_percent": {"O": 92}}, {"branches": 1, "range_cm-1": [860, 883], "kinetic_energy_percent": {"C": 78, "O": 22}}, {"branches": 1, "range_cm-1": [889, 896], "kinetic_energy_percent": {"C": 78, "O": 22}}, {"branches": 2, "range_cm-1": [1102, 1112], "kinetic_energy_percent": {"O": 100}}, {"branches": 4, "range_cm-1": [1413, 1592], "kinetic_energy_percent": {"C": 73, "O": 27}}], "zero_point_energy_meV_per_atom": 98.2, "vibrational_free_energy_meV_per_atom": {"50 K": 98, "100 K": 97, "200 K": 89, "298 K": 74, "600 K": -3, "1000 K": -154}, "vibrational_entropy_J_per_K_mol_atoms": {"50 K": 0.9, "100 K": 4.3, "200 K": 11.5, "298 K": 17.4, "600 K": 30.5, "1000 K": 41.8}, "isochoric_heat_capacity_J_per_K_mol_atoms": {"50 K": 2.5, "100 K": 7.6, "200 K": 13.2, "298 K": 16.2, "600 K": 20.9, "1000 K": 23.1}, "isochoric_specific_heat_at_298_K_J_per_g_K": 0.937, "mean_on_site_force_constant_N_per_m": {"Na": 56, "Mg": 164, "C": 911, "O": 398}, "rms_displacement_along_one_axis_at_298_K_Å": {"Na": 0.12, "Mg": 0.083, "C": 0.082, "O": 0.105}, "rms_displacement_along_one_axis_at_0_K_Å": {"Na": 0.067, "Mg": 0.051, "C": 0.051, "O": 0.062}, "rms_displacement_by_axis_at_298_K_Å": {"Na": {"c": 0.133, "perpendicular to c": 0.112}, "Mg": {"c": 0.087, "perpendicular to c": 0.081}, "C": {"c": 0.088, "perpendicular to c": 0.079}, "O": {"c": 0.118, "perpendicular to c": 0.098}}}, "ground_state": {"method": "r²SCAN", "program": "dft", "energy_above_hull_meV_per_atom": 0, "magnetic_order": "none"}, "notes_on_the_results": {"notes": ["The zone's boundary is listed only where a wave doubles the cell. The softest mode there has 58% of its kinetic energy on O and 30% on Na, and moves the atoms mostly perpendicular to c. O moves furthest."]}, "run_times": {"this_property": ["r²SCAN single point, 13 runs (11 atoms, 128 k-points): 7 to 13 s each on 4 vCPUs (AMD EPYC), summing to 2.3 min.", "r²SCAN single point, 110 runs: from 8 s (22 atoms, 64 k-points) to 22 s (44 atoms, 32 k-points) on 16 vCPUs (AMD EPYC), summing to 27 min.", "r²SCAN DFPT permittivity and Born charges with their ground state (11 atoms, 98 k-points, further k-points of its own for the field's response): 7 s on 16 vCPUs (AMD EPYC).", "phonopy, phonon spectrum and thermal properties from given force constants (11 atoms): 18 s on 4 vCPUs (Intel Xeon).", "phonopy, phonon density of states from given force constants (11 atoms): 9 s on 4 vCPUs (Intel Xeon).", "phonopy, phonon dispersion from given force constants (11 atoms): 2 s on 4 vCPUs (Intel Xeon).", "Together these used 7.3 vCPU-hours."]}}